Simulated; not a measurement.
{"film": "amorphous In₂O₃", "defect": "one added H", "method": "Plane-wave PAW DFT in VASP 6.6.1, with the potentials In_d, Ga_d_GW, Zn, O and H, at 450 eV, in a periodic amorphous cell of about 72 metal atoms, made self-consistent at the one k-point (¼, ¼, ¼). Each run begins with a rough one in PBEsol, which in a charged cell gives a BRMIX warning, as it starts from neutral atoms. Every run is a single point at a structure that r²SCAN relaxed in our DFT code, in a cell that a learned potential had quenched. A defect's structure is a minimum from a search about one site. It needn't be the lowest there, nor its charge the stable one. The cell has one defect for about 100 O, and a uniform background cancels any charge. Its O are matched to the perfect film's by the least movement, which also names any vacant site, and a distance from the defect is from the nearest of that site and its H. The O K edge is the absorption of X-rays by one O's 1s electron, in the dipole approximation, as the mean of three polarisations. The cell is made self-consistent, without spin, with a whole 1s electron or half of one taken from that O and from the cell, in the meta-GGA r²SCAN or LAK. With that density held, the empty levels are found at four special k-points. A line's energy is its level, plus the cost in total energy of the whole hole in the same functional, plus one constant for each method, which puts crystalline ZnO's highest peak at 537.6 eV, the median of seven published spectra, which span 1.1 eV. Lines are Gaussians, 1 eV wide at half height, and there are no vibrations or excitations of a second electron. Everything is for 528 to 548 eV. The edge is where the cross-section first reaches 0.25 Mb, the mean energy is weighted by it, and a peak is a maximum that stands out by 3% of the highest. An initial-state shift is the depth of r²SCAN's 1s level with no hole, less the mean in the perfect cell. For that, the levels of the half of the atoms that lie furthest from the defect are aligned with the perfect cell's. The O is the hydroxyl's, or at a vacancy the one within 4 Å whose level the vacancy changes most, up or down. It's compared with the O at the same site of the perfect film. A film's spectrum would be the mean over all its O. The initial-state shifts aren't corrected for the charged defect's periodic images or background. In, Ga and Zn count as bonded to O within 2.65, 2.35 and 2.5 Å, and to H within 2.45, 2.2 and 2.25, and H to O within 1.3.", "film's_making": "The film is modelled by 7 cubic, periodic and stoichiometric cells of 180 atoms, with no surface and no hydrogen of their own. A learned potential cooled each from a melt, at 30 K/ps from 1,900 to 700 K, at no pressure. Most compositions were cooled more slowly, but those like this one then tend to crystallise. 5 more of this film's cells were dropped for beginning to crystallise. r²SCAN relaxed the cells to zero pressure, though a cube keeps a shear stress of about 1 GPa, and aged them: it put a vacancy (neutral, and +2) or a proton at each O, or a hydride beside each metal atom, relaxed, undid that and relaxed again, and kept any form that was over 0.04 eV lower with no O–O or metal–metal bond. A wider search can still find lower ones. A sputtered or ALD film isn't made so, and its structure may differ.", "known_errors": "At three sites in r²SCAN with a whole hole, a 3×3×3 mesh in place of the four k-points changed the cross-section by 1% on average, and moved the edge and peaks by at most 0.1 eV, though a faint peak can come or go. No larger cell was tried, and no second code has repeated a spectrum.", "lab_check": "Six measured peaks of crystalline β-Ga₂O₃, In₂O₃ and Mg(OH)₂ were compared with our nearest ones. On the scale that we had fixed beforehand, from the highest peaks of ZnO and MgO, r²SCAN's with a whole hole were 1.0 eV off on average, or 30% of the peaks' spacing, which misses our bar of 15%. That matched different peaks of MgO, so after seeing the spectra we set the scale here on ZnO alone. On it the miss is 0.5 eV (15%) with a whole hole in either functional, which is no fresh test. Half a hole does as well on the oxides, but gives no separate first peak in the hydroxide. The heights weren't checked, and we found no measured spectrum of a film like these or of a defect.", "series": "O K edges: added H atoms in amorphous In₂O₃", "cell": {"name": "cell 2, site 78, from a later search", "atoms_with_no_defect": "In72 O108", "side_Å": 13.55, "film's_density_g/cm³": 6.77}, "charge": "+1", "hydrogen_is": "a hydroxyl", "atoms_within_4_Å_of_the_defect_or_described_below,_by_their_numbers_in_this_cell,_xyz_in_Å": "H 180: 0.00 0.00 0.00; O 78: -0.80 0.41 0.38; O 131: 1.42 -0.98 0.71; In 23: 0.16 -0.51 2.36; O 148: -0.82 -1.83 -1.58; In 69: -2.35 -0.73 -0.74; O 94: 0.14 1.15 -2.38; In 28: -1.04 2.31 -0.89; In 35: 2.85 0.01 -0.50; In 68: 0.94 -2.80 -0.52; O 153: 1.95 -1.31 -1.91; O 167: 0.73 3.05 -0.08; In 44: 0.18 -0.85 -3.12; O 117: -2.44 0.95 -1.97; In 64: 1.28 2.59 1.86; O 75: -1.52 0.59 3.23; O 106: 1.27 1.07 3.29; O 171: -2.60 2.65 0.46; O 103: -3.16 -1.84 0.79; O 169: -1.15 -2.07 2.93; O 124: 3.26 1.72 1.01", "about_this_form": ["The perfect film here is a lower form of the cell, to which the search for this defect led."], "O": "atom 78", "is": "a hydroxyl's O", "neighbours_(and_how_many_O_each_metal_has)": "In at 2.22 Å (5 O), In at 2.30 Å (6 O), In at 2.38 Å (6 O); H at 0.980 Å", "from_the_defect_Å": 0.98, "in_the_perfect_film": "In at 2.10 Å (5 O), In at 2.16 Å (6 O), In at 2.19 Å (6 O)", "moved_from_there_Å": 0.23, "initial-state_shift_in_r²SCAN_eV": 0.9, "of_which_the_change_from_the_perfect_film_eV": 1.32, "absorption_in_the_perfect_film": {"cross-section_in_Mb_at_every_0.5_eV_from_528_eV": {"r²SCAN, whole hole": "0.00 0.00 0.00 0.01 0.05 0.14 0.31 0.49 0.63 0.69 0.72 0.72 0.60 0.51 0.57 0.69 0.79 0.88 0.88 0.80 0.71 0.69 0.65 0.57 0.50 0.42 0.38 0.35 0.32 0.28 0.26 0.27 0.30 0.32 0.32 0.35 0.37 0.35 0.35 0.36 0.36", "r²SCAN, half a hole": "0.00 0.00 0.01 0.04 0.11 0.22 0.36 0.52 0.65 0.71 0.79 0.74 0.60 0.56 0.64 0.74 0.90 1.01 1.02 0.94 0.94 0.95 0.89 0.80 0.65 0.53 0.48 0.44 0.39 0.33 0.32 0.34 0.35 0.34 0.37 0.41 0.40 0.39 0.39 0.39 0.41", "LAK, whole hole": "0.00 0.00 0.00 0.02 0.06 0.15 0.32 0.48 0.60 0.66 0.69 0.71 0.61 0.52 0.56 0.67 0.77 0.86 0.86 0.76 0.67 0.65 0.63 0.57 0.50 0.42 0.37 0.35 0.32 0.28 0.26 0.28 0.31 0.31 0.31 0.34 0.36 0.34 0.34 0.36 0.36"}, "peaks_in_eV_(and_Mb)": {"r²SCAN, whole hole": "533.2 (0.73), 536.7 (0.90)", "r²SCAN, half a hole": "533.1 (0.79), 536.8 (1.03)", "LAK, whole hole": "533.3 (0.71), 536.7 (0.88)"}, "edge_eV": {"r²SCAN, whole hole": 530.83, "r²SCAN, half a hole": 530.61, "LAK, whole hole": 530.79}, "mean_energy_eV": {"r²SCAN, whole hole": 538.09, "r²SCAN, half a hole": 538.17, "LAK, whole hole": 538.09}}, "absorption_with_the_defect": {"cross-section_in_Mb_at_every_0.5_eV_from_528_eV": {"r²SCAN, whole hole": "0.00 0.00 0.00 0.00 0.00 0.00 0.00 0.01 0.03 0.10 0.25 0.42 0.56 0.66 0.82 0.97 1.03 1.05 1.09 1.11 1.08 1.05 0.96 0.84 0.71 0.65 0.56 0.48 0.47 0.45 0.42 0.40 0.35 0.32 0.33 0.35 0.37 0.38 0.36 0.33 0.32", "r²SCAN, half a hole": "0.00 0.00 0.00 0.00 0.00 0.00 0.01 0.02 0.07 0.16 0.27 0.40 0.52 0.58 0.63 0.59 0.60 0.74 0.93 1.08 1.23 1.31 1.25 1.13 1.07 0.99 0.80 0.71 0.65 0.60 0.58 0.52 0.45 0.42 0.43 0.44 0.45 0.44 0.42 0.41 0.39", "LAK, whole hole": "0.00 0.00 0.00 0.00 0.00 0.00 0.00 0.01 0.03 0.09 0.22 0.38 0.52 0.65 0.83 1.04 1.06 1.04 1.05 1.06 1.03 1.01 0.96 0.83 0.70 0.61 0.56 0.48 0.46 0.44 0.41 0.40 0.37 0.34 0.33 0.35 0.37 0.37 0.36 0.32 0.31"}, "peaks_in_eV_(and_Mb)": {"r²SCAN, whole hole": "537.4 (1.11), 546.4 (0.38)", "r²SCAN, half a hole": "535.0 (0.63), 538.5 (1.31)", "LAK, whole hole": "535.7 (1.07), 546.4 (0.37)"}, "edge_eV": {"r²SCAN, whole hole": 533.0, "r²SCAN, half a hole": 532.91, "LAK, whole hole": 533.08}, "mean_energy_eV": {"r²SCAN, whole hole": 539.15, "r²SCAN, half a hole": 539.76, "LAK, whole hole": 539.18}}, "change_from_the_perfect_film_eV": {"edge": {"r²SCAN, whole hole": 2.16, "r²SCAN, half a hole": 2.3, "LAK, whole hole": 2.29}, "mean energy": {"r²SCAN, whole hole": 1.06, "r²SCAN, half a hole": 1.58, "LAK, whole hole": 1.09}}, "run_times": ["r²SCAN ground state, with core levels and field gradients, in VASP, 2 runs (180 to 181 atoms): 531 s each on 16 vCPUs (Intel Xeon).", "r²SCAN single point with a core hole, and its absorption at that density, in VASP, 2 runs (180 to 181 atoms): 1,391 to 1,811 s each on 16 vCPUs (Intel Xeon).", "r²SCAN single point with half a core hole, and its absorption at that density, in VASP, 2 runs (180 to 181 atoms): 1,418 to 1,945 s each on 16 vCPUs (Intel Xeon).", "LAK single point with a core hole, and its absorption at that density, in VASP, 2 runs (180 to 181 atoms): 2,051 to 2,148 s each on 16 vCPUs (AMD EPYC, Intel Xeon).", "LAK ground state, with core levels and field gradients, in VASP, 2 runs (180 to 181 atoms): 598 to 631 s each on 16 vCPUs (Intel Xeon)."]}